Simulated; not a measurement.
{"formula": "KNaBeCl4", "space_group": "P2_1/m", "property": "Bader charges", "method": {"name": "r²SCAN+rVV10, with Bader's analysis of the density", "program": "our DFT code", "known_error": "In our tests on over 100 crystals, our DFT code's and VASP's mean charges of an element differed by 0.01 e in the median, and by about 0.3 e at most, in perchlorates, where our DFT code's match a calculation with all the electrons."}, "notes": ["A Bader charge is not an oxidation state: in a salt it's usually smaller, and in an alloy it also counts how the atoms share the space.", "Our own script averages the atoms' charges, and gives any maximum of the density on a bond between two like atoms of a non-metal or metalloid to those atoms.", "The remaining notes are on the crystal's structure and ground state.", "The gap of a halide in r²SCAN+rVV10 is typically 25 to 35% too narrow, by our tests."], "values": {"mean_charges_e": {"K": 0.87, "Na": 0.89, "Be": 1.72, "Cl": -0.87}, "mean_basin_volumes_Å3": {"K": 21.0, "Na": 9.5, "Be": 1.8, "Cl": 32.7}}, "structure": {"cell": {"a": 6.302, "b": 6.659, "c": 8.217, "beta": 108.56}, "sites": [["K", "2e", 0.2243, 0.25, 0.4297], ["Na", "2e", 0.2799, 0.25, 0.9518], ["Be", "2e", 0.7133, 0.25, 0.8131], ["Cl", "2e", 0.9008, 0.25, 0.6519], ["Cl", "2e", 0.9069, 0.25, 0.0599], ["Cl", "4f", 0.4936, 0.5079, 0.2346]], "relaxed_in": "r²SCAN+rVV10", "starting_structure": "a calculated one from the Alexandria database"}, "ground_state": {"method": "r²SCAN+rVV10", "program": "our DFT code", "energy_above_hull_meV_per_atom": 2, "magnetic_order": "none"}, "run_times": {"this_property": ["Our DFT code, r²SCAN+rVV10 single point with Bader charges (14 atoms, 120 k-points): 7 s on 16 vCPUs (AMD EPYC)."]}}